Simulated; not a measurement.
{"formula": "KTmS2", "space_group": "R-3m", "property": "relaxed structure and formation energy", "method": {"name": "r²SCAN", "program": "our DFT code", "known_error": "On compounds of trivalent lanthanides with 4f in the core in our tests, it missed measured volumes by 1.5% and five formation enthalpies by 0.1 eV per atom on average. Its competing phases and elements may have used one too. Put on one zero, their energies agreed within 0.13 meV per atom in nine of ten, but about one magnetic run in fifty ended in another state."}, "notes": ["A learned potential took the relaxation's first steps, and DFT finished it. No distortion of lower symmetry was looked for, except any that an order of spins or orbitals brings, so the crystal may be unstable against one.", "The hull is built from a list of measured and predicted phases of these elements, in the same method. Most of those were relaxed by a learned potential and then loosely by DFT, which in a few left the potential's cell as it was.", "Tm is calculated as trivalent, with its 4f electrons held in the core, so their moment and levels are left out. Its PAW file is pslibrary's, regenerated with an added f projector that was set by agreement with VASP.", "The gap in r²SCAN is usually too narrow, but the 4f levels that are left out, above all Pr's and Tb's, can really lie inside a wide gap, and make the real one narrower still."], "caution": "Some of these results are doubtful; see the notes after them.", "structure": {"cell": {"a": 3.977, "c": 21.913}, "sites": [["K", "3a", 0, 0, 0], ["Tm", "3b", 0, 0, 0.5], ["S", "6c", 0, 0, 0.2333]], "relaxed_in": "r²SCAN", "before_relaxation": {"source": "a measured one from the Crystallography Open Database", "space_group": "R-3m", "cell": {"a": 3.976, "c": 21.841}, "sites": [["K", "3a", 0, 0, 0], ["Tm", "3b", 0, 0, 0.5], ["S", "6c", 0, 0, 0.2338]]}}, "values": {"formation_energy_eV_per_atom": -2.185, "energy_above_hull_meV_per_atom": 0, "band_gap_eV": 2.76, "gap_is_direct": false, "least_direct_gap_eV": 3.55, "density_g_per_cm3": 4.52, "volume_Å3_per_atom": 25.02, "magnetic_order_without_4f_moments": "none", "dimensions_of_bonding": 3, "is_polar": false, "nearest_neighbours_Å": {"Tm–S": 2.72, "K–S": 3.17}, "neighbours": {"K": "6 S at 3.17 Å [KS₆ octahedron, angles 78 to 102°]", "Tm": "6 S at 2.72 Å [TmS₆ octahedron, angles 86 to 94°]", "S": "3 Tm at 2.72 Å and 3 K at 3.17 Å"}, "shortest_distances_of_other_pairs_Å": {"K–K": 3.98, "Tm–Tm": 3.98}, "lowest_mixture_of_other_formulas": [{"formula": "Tm2S3", "space_group": "Ia-3", "share_of_atoms": 0.625, "formation_energy_eV_per_atom": -2.397, "structure_is_from": "the Materials Project"}, {"formula": "K2S", "space_group": "Fm-3m", "share_of_atoms": 0.375, "formation_energy_eV_per_atom": -1.264, "structure_is_from": "the Materials Project"}], "energy_above_that_mixture_meV_per_atom": -213}, "measured": ["Measured at 293 K: a = 3.976 Å and c = 21.841 Å (Havlák et al., Acta Crystallographica C, 2015; COD 2020015). The relaxed volume is 0.4% larger. In the measured cell, the relaxed fractional coordinates put every atom within 0.02 Å of its measured place.", "Measured: volume 24.92 Å³/atom (293 K, diffraction)."], "notes_on_the_results": {"notes": ["The formation energy is relative to bcc K, hcp Tm (with weak ferromagnetic 5d moments in r²SCAN; another order or stacking of that metal may lie slightly lower) and orthorhombic S₈.", "Another structure of this formula, one built by analogy with a form of CsTmS₂, in space group P6_3/mmc, lies 5 meV per atom above the crystal, which counts as a tie, and has nearly the same volume.", "The relaxed crystal is itself among the listed phases, and the Materials Project or the COD lists a sample in its space group.", "Formation energies here have false steps from one lanthanide to the next. The energy above the hull mostly cancels these steps. These calculations overstate the lanthanides' contraction. In our r²SCAN tests against measured cells, insulators' volumes were typically 2% too large with Pr or Nd and 1 to 2% too small with Dy to Tm, against 0.5% too large with Y, La or Lu.", "No moments survive from a start with parallel spins.", "The band gap is indirect, from Γ to the zone-boundary point k = (0, 0.5, 1). The least direct gap lies at the zone-boundary point k = (0, 0.5, 1). Here k is in the reciprocal axes of the conventional cell."]}, "run_times": {"relaxation_and_ground_state": ["The learned potential PET-OMat, first guess at the structure, which DFT may not use (4 atoms): 8 s on 4 vCPUs (AMD EPYC).", "Our DFT code, r²SCAN single point, 2 runs (4 atoms): 6 s (108 k-points, spin-polarised) and 8 s (400 k-points) on 4 vCPUs (AMD EPYC).", "Our DFT code, r²SCAN relaxation (4 atoms, 108 k-points, 5 steps): 8 s on 4 vCPUs (AMD EPYC).", "Our DFT code, r²SCAN single point with band energies, 2 runs (4 atoms, 108 k-points): 6 s (bands at 80 k-points) and 6 s (bands at 37 k-points) on 4 vCPUs (AMD EPYC).", "Together these used 2.8 vCPU-minutes."]}}